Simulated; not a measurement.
{"formula": "TaP4S6Cl5", "space_group": "P-1", "property": "relaxed structure and formation energy", "method": {"name": "r²SCAN+rVV10", "program": "dft", "known_error": "On crystals of molecules or chains in our tests, it missed measured formation enthalpies by 0.07 eV per atom and volumes by 3% on average. Its competing phases and elements may have used any of our builds. Put on one zero, their energies agreed within 0.13 meV per atom in nine of ten, but about one magnetic run in fifty ended in another state."}, "notes": ["The values with spin–orbit coupling rest on a further run, with no atom moved. All the others leave it out.", "The hull is built from a list of measured and predicted phases of these elements, in the same method. Most of those were relaxed by a learned potential and then loosely by DFT, which in a few left the potential's cell as it was.", "In our tests the cohesive energies of 22 transition metals missed by 0.4 eV per atom on average, and a compound carries its elements' errors in proportion.", "The cohesive energy is relative to free atoms, and not to free molecules.", "A label such as P1 counts that element's sites, in the structure's order.", "Our list of phases has no other structure of this formula, so none was compared.", "In a crystal of molecules, the gap in r²SCAN+rVV10 was typically 35 to 45% narrower than by G₀W₀ in our tests."], "values": {"formation_energy_eV_per_atom": -0.75, "energy_above_hull_meV_per_atom": 3, "cohesive_energy_eV_per_atom": 3.72, "band_gap_eV": 2.28, "gap_is_direct": false, "least_direct_gap_eV": 2.32, "density_g_per_cm3": 2.83, "volume_Å3_per_atom": 24.7, "magnetic_order": "none", "formation_energy_with_spin_orbit_eV_per_atom": -0.75, "band_gap_with_spin_orbit_eV": 2.22, "least_direct_gap_with_spin_orbit_eV": 2.25, "dimensions_of_bonding": 0, "is_polar": false, "nearest_neighbours_Å": {"P–S": 1.99, "Ta–Cl": 2.29}, "neighbours": {"Ta": "5 Cl at 2.29 to 2.35 Å and 1 S at 2.70 Å [TaCl₅S octahedron, angles 77 to 97°]", "P1 and P2": "2 S at 2.11 to 2.14 Å and 1 P at 2.32 Å", "P3": "3 S (2 at 2.11 and 1 at 2.16 Å)", "P4": "4 S (1 at 1.99, 2 at 2.08 and 1 at 2.09 Å)", "S1, S2, S3, S4 and S5": "2 P at 2.08 to 2.16 Å (100 to 111° apart)", "S6": "1 P at 1.99 Å and 1 Ta at 2.70 Å (P–S–Ta 114°)", "Cl1, Cl2, Cl3, Cl4 and Cl5": "1 Ta at 2.29 to 2.35 Å"}, "lowest_mixture_of_other_formulas": [{"formula": "P4S7", "space_group": "P2_1/c", "share_of_atoms": 0.458, "formation_energy_eV_per_atom": -0.223, "structure_is_from": "the Materials Project"}, {"formula": "TaCl5", "space_group": "C2/m", "share_of_atoms": 0.375, "formation_energy_eV_per_atom": -1.654, "structure_is_from": "the Materials Project"}, {"formula": "PS", "space_group": "P2_1/c", "share_of_atoms": 0.167, "formation_energy_eV_per_atom": -0.182, "structure_is_by_analogy": true}], "energy_above_that_mixture_meV_per_atom": 3}, "structure": {"cell": {"a": 6.772, "b": 10.998, "c": 11.258, "alpha": 101.06, "beta": 95.65, "gamma": 103.7}, "sites": [["Ta", "2i", 0.0168, 0.2644, 0.1427], ["P", "2i", 0.2278, 0.1653, 0.5449], ["P", "2i", 0.4462, 0.8031, 0.5097], ["P", "2i", 0.4448, 0.8749, 0.2283], ["P", "2i", 0.4659, 0.5765, 0.2834], ["S", "2i", 0.2258, 0.3523, 0.641], ["S", "2i", 0.2489, 0.0604, 0.6823], ["S", "2i", 0.2944, 0.8868, 0.3842], ["S", "2i", 0.315, 0.6035, 0.4355], ["S", "2i", 0.391, 0.6721, 0.1503], ["S", "2i", 0.4189, 0.3916, 0.2072], ["Cl", "2i", 0.0127, 0.6935, 0.6477], ["Cl", "2i", 0.0593, 0.5432, 0.8651], ["Cl", "2i", 0.0827, 0.2402, 0.9421], ["Cl", "2i", 0.1713, 0.1014, 0.1711], ["Cl", "2i", 0.3127, 0.8625, 0.9095]], "relaxed_in": "r²SCAN+rVV10", "before_relaxation": {"source": "a calculated one from the Materials Project", "space_group": "P-1", "cell": {"a": 7.253, "b": 11.557, "c": 12.224, "alpha": 102.17, "beta": 95.85, "gamma": 104.02}, "sites": [["Ta", "2i", 0.0167, 0.2642, 0.1482], ["P", "2i", 0.2482, 0.1739, 0.5527], ["P", "2i", 0.4438, 0.8006, 0.4962], ["P", "2i", 0.4473, 0.8645, 0.2364], ["P", "2i", 0.4556, 0.5755, 0.2869], ["S", "2i", 0.2533, 0.3559, 0.6391], ["S", "2i", 0.2638, 0.0759, 0.6804], ["S", "2i", 0.3093, 0.8828, 0.3814], ["S", "2i", 0.317, 0.6086, 0.4286], ["S", "2i", 0.3888, 0.6676, 0.1646], ["S", "2i", 0.4049, 0.3983, 0.2142], ["Cl", "2i", 0.0091, 0.6921, 0.6573], ["Cl", "2i", 0.0552, 0.5529, 0.8628], ["Cl", "2i", 0.0942, 0.2406, 0.9655], ["Cl", "2i", 0.1725, 0.1148, 0.1779], ["Cl", "2i", 0.2894, 0.8622, 0.9071]]}}, "notes_on_the_results": {"notes": ["DFT reaches this structure both by itself and after a learned potential has taken the relaxation's first steps. No distortion of lower symmetry was looked for, except any that an order of spins or orbitals brings, so the crystal may be unstable against one.", "Through its 1 S and 5 Cl, Ta shares a corner with 1 P. Through their 2 S, P1 and P2 each share corners with 2 P (P–S–P 100 to 107°). Through its 3 S, P3 shares corners with 3 P (P–S–P 106 to 111°). Through its 4 S, P4 shares corners with 1 Ta and 3 P (P–S–P 100 to 111°).", "The strongest bonds, judged by their lengths, form separate TaP₄S₆Cl₅ groups, and the shortest contact between those is P–S at 3.37 Å.", "The formation energy is relative to bcc Ta, black P (measured enthalpies usually start from red P or else from white P, which lies higher), orthorhombic S₈ and Cl₂ molecules.", "The PS in the mixture lies 24 meV per atom below a measured form, which is in space group C2/c (COD 2106562).", "The relaxed crystal is itself among the listed phases, one from the Materials Project, and the Materials Project or the COD lists a sample in its space group.", "No moments survive from a start with parallel spins.", "The band gap is indirect, from the zone-boundary point k = (0, 0, 0.5) to the zone-boundary point k = (0.5, 0, −0.5). The least direct gap lies at the zone-boundary point k = (0, 0, 0.5). Here k is in the reciprocal axes of the conventional cell."]}, "run_times": {"relaxation_and_ground_state": ["The learned potential PET-MAD, first guess at the structure, which DFT may not use (32 atoms): 18 s on 4 vCPUs (AMD EPYC).", "r²SCAN+rVV10 single point, 3 runs (32 atoms, 12 k-points): from 7 s to 21 s (spin-polarised) on 16 vCPUs, summing to 42 s.", "r²SCAN+rVV10 relaxation, 4 runs (32 atoms): from 20 s (12 k-points, 9 steps) to 31 s (60 k-points, 2 steps) on 16 vCPUs, summing to 93 s.", "r²SCAN+rVV10 single point with band energies, 2 runs (32 atoms, 12 k-points): 14 s (bands at 45 k-points) and 37 s (bands at 83 k-points) on 16 vCPUs.", "r²SCAN+rVV10+SOC single point with band energies (32 atoms, 12 k-points, bands at 11 k-points): 19 s on 16 vCPUs (AMD EPYC).", "Together these used 56 vCPU-minutes."]}}